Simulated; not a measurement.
{"formula": "CaMg6Ag6", "space_group": "Immm", "property": "relaxed structure and formation energy", "method": {"name": "r²SCAN", "program": "dft", "known_error": "On alloys and other crystals with few anions or none in our tests, it missed measured formation enthalpies by 0.05 eV per atom and volumes by 1.5% on average. Its competing phases and elements may have used any of our builds. Put on one zero, their energies agreed within 0.13 meV per atom in nine of ten, but about one magnetic run in fifty ended in another state."}, "notes": ["A learned potential took the relaxation's first steps, and DFT finished it. No distortion of lower symmetry was looked for, except any that an order of spins or orbitals brings, so the crystal may be unstable against one.", "The hull is built from a list of measured and predicted phases of these elements, in the same method. Most of those were relaxed by a learned potential and then loosely by DFT, which in a few left the potential's cell as it was.", "In our tests the cohesive energies of 22 transition metals missed by 0.4 eV per atom on average, and a compound carries its elements' errors in proportion.", "The states at the Fermi level are averaged over about 0.1 eV.", "A label such as Mg1 counts that element's sites, in the structure's order.", "The formation energy is relative to fcc Ca, hcp Mg and fcc Ag.", "Our list of phases has no other structure of this formula, so none was compared."], "values": {"formation_energy_eV_per_atom": -0.175, "energy_above_hull_meV_per_atom": 49, "cohesive_energy_eV_per_atom": 2.45, "band_gap_eV": 0.0, "states_at_fermi_level_per_eV_per_atom": 0.4, "unenhanced_sommerfeld_coefficient_mJ_per_K2_per_mol_of_atoms": 0.93, "density_g_per_cm3": 5.28, "volume_Å3_per_atom": 20.14, "magnetic_order": "none", "dimensions_of_bonding": 3, "is_polar": false, "nearest_neighbours_Å": {"Ag–Ag": 2.8, "Mg–Ag": 2.81, "Ca–Mg": 3.27}, "neighbours": {"Ca": "8 Mg (2 at 3.27, 4 at 3.40 and 2 at 3.42 Å) and 12 Ag (4 at 3.53 and 8 at 3.70 Å)", "Mg1": "6 Ag (4 at 2.96 and 2 at 3.01 Å), 7 Mg (1 at 2.99, 2 at 3.34 and 4 at 3.51 Å) and 1 Ca at 3.27 Å", "Mg2": "6 Ag (4 at 2.93 and 2 at 3.01 Å), 7 Mg (1 at 2.98, 2 at 3.18 and 4 at 3.51 Å) and 1 Ca at 3.42 Å", "Mg3": "6 Ag (4 at 2.81 and 2 at 2.88 Å), 4 Mg (2 at 3.18 and 2 at 3.34 Å) and 2 Ca at 3.40 Å", "Ag1": "4 Ag at 2.84 Å, 6 Mg (2 at 2.88 and 4 at 3.01 Å) and 2 Ca at 3.53 Å [distorted icosahedron]", "Ag2": "4 Ag (2 at 2.80 and 2 at 2.84 Å), 6 Mg (2 at 2.81, 2 at 2.93 and 2 at 2.96 Å) and 2 Ca at 3.70 Å [icosahedron]"}, "lowest_mixture_of_other_formulas": [{"formula": "MgAg", "space_group": "Pm-3m", "share_of_atoms": 0.769, "formation_energy_eV_per_atom": -0.211, "structure_is_from": "the Materials Project"}, {"formula": "CaMgAg", "space_group": "Pnma", "share_of_atoms": 0.231, "formation_energy_eV_per_atom": -0.267, "structure_is_from": "OQMD"}], "energy_above_that_mixture_meV_per_atom": 49}, "structure": {"cell": {"a": 5.599, "b": 9.525, "c": 9.819}, "sites": [["Ca", "2a", 0, 0, 0], ["Mg", "4g", 0, 0.3428, 0], ["Mg", "4i", 0, 0, 0.3485], ["Mg", "4j", 0.5, 0, 0.1956], ["Ag", "4h", 0, 0.2742, 0.5], ["Ag", "8k", 0.25, 0.25, 0.25]], "relaxed_in": "r²SCAN", "before_relaxation": {"source": "a calculated one from the Alexandria database", "space_group": "Immm", "cell": {"a": 5.654, "b": 9.57, "c": 9.928}, "sites": [["Ca", "2a", 0, 0, 0], ["Mg", "4g", 0, 0.3421, 0], ["Mg", "4i", 0, 0, 0.3477], ["Mg", "4j", 0.5, 0, 0.1952], ["Ag", "4h", 0, 0.274, 0.5], ["Ag", "8k", 0.25, 0.25, 0.25]]}}, "notes_on_the_results": {"notes": ["No lower state came from starting with parallel spins."]}, "run_times": {"relaxation_and_ground_state": ["The learned potential PET-MAD, first guess at the structure, which DFT may not use (13 atoms): 14 s on 4 vCPUs (AMD EPYC).", "r²SCAN single point, 2 runs (13 atoms): 18 s (32 k-points, spin-polarised) and 20 s (144 k-points, light settings) on 4 vCPUs (Intel Xeon).", "r²SCAN single point, 3 runs (13 atoms): from 14 s (360 k-points) to 16 s (144 k-points, spin-polarised, light settings) on 16 vCPUs (Intel Xeon), summing to 45 s.", "r²SCAN relaxation (13 atoms, 160 k-points, 5 steps): 19 s on 16 vCPUs (Intel Xeon).", "r²SCAN single point with band energies (13 atoms, 160 k-points, bands at 136 k-points): 34 s on 16 vCPUs (Intel Xeon).", "Together these used 30 vCPU-minutes."]}}